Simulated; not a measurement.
{"formula": "PdAu2Zn7", "space_group": "P3m1", "property": "plasma frequency and Fermi velocity", "method": {"name": "r²SCAN", "program": "The DFT code and BoltzTraP2 26.3.1", "known_error": "In our tests on 28 metals, its plasma frequencies missed the measured ones by 13% in the median and were mostly too high, most of all in the magnets Fe and FeSn, at 1.7 and 2.6 times the measured."}, "notes": ["BoltzTraP2 interpolated the bands from 1103 irreducible k-points. The sums over the Fermi surface are at 300 K, without spin–orbit coupling. The plasma frequency is Drude's, unscreened. All electrons are taken to have one mean free path λ, which isn't calculated. Correlations that make electrons heavier are left out."], "values": {"plasma_frequency_eV": 7.25, "rms_fermi_velocity_1e5_m_per_s": 11.0, "resistivity_times_mean_free_path_1e-16_ohm_m2": 10.6, "lowest_plasma_frequency_eV": 6.32, "highest_plasma_frequency_eV": 7.67, "resistivity_times_mean_free_path_along_best_axis_1e-16_ohm_m2": 9.73, "resistivity_times_mean_free_path_along_worst_axis_1e-16_ohm_m2": 13.1}, "structure": {"cell": {"a": 4.262, "c": 10.214}, "sites": [["Pd", "1a", 0, 0, 0], ["Au", "1b", "1/3", "2/3", 0.3557], ["Au", "1c", "2/3", "1/3", 0.7126], ["Zn", "1a", 0, 0, 0.2488], ["Zn", "1a", 0, 0, 0.5315], ["Zn", "1b", "1/3", "2/3", 0.1071], ["Zn", "1b", "1/3", "2/3", 0.6149], ["Zn", "1b", "1/3", "2/3", 0.8579], ["Zn", "1c", "2/3", "1/3", 0.4417], ["Zn", "1c", "2/3", "1/3", 0.9715]], "relaxed_in": "r²SCAN", "starting_structure": "a calculated one from the Alexandria database"}, "ground_state": {"method": "r²SCAN", "program": "dft", "energy_above_hull_meV_per_atom": 106, "magnetic_order": "none"}, "notes_on_the_results": {"notes": ["The plasma frequency is 7.67 eV in the ab plane and 6.32 along c, with a root mean square of 7.25. On their own k-mesh, these sums have 0.27 states per eV and atom at the Fermi level.", "The resistivity times λ is 9.73 × 10⁻¹⁶ Ω m² in the ab plane and 13.1 along c, with a harmonic mean of 10.6."]}, "run_times": {"this_property": ["r²SCAN single point with band energies (10 atoms, 324 k-points, bands at 68 k-points): 31 s on 4 vCPUs (Intel Xeon).", "r²SCAN single point with band energies, 6 runs (10 atoms, 324 k-points): from 12 s (bands at 168 k-points) to 35 s (bands at 1,103 k-points) on 16 vCPUs (AMD EPYC), summing to 2.1 min.", "BoltzTraP2, band interpolation and Boltzmann transport, 4 runs (10 atoms): from 15 s (8 bands, 168 irreducible k-points) to 25 s (8 bands, 1,103 irreducible k-points) on 4 vCPUs (Intel Xeon), summing to 79 s.", "Together these used 41 vCPU-minutes."]}}